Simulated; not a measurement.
{"formula": "TiTe5", "space_group": "Cm", "property": "refractive index and optical absorption", "method": {"name": "r²SCAN with spin–orbit coupling, by independent particles, with the shift that would give HSE06's gap without the coupling, and without excitons, local fields or phonons", "program": "dft", "known_error": "In our tests it missed 15 measured gaps of compounds of Tl, Pb or Bi by 0.4 eV on average, mostly too low, and eight refractive indices were 4% too high."}, "notes": ["Each transition is smeared by 0.1 eV, which limits how well an onset is placed.", "The remaining notes are on the crystal's structure and ground state.", "With spin–orbit coupling a gap in r²SCAN+rVV10 is usually too narrow, so it needn't be nearer the real one than the gap without."], "caution": "The crystal's structure or ground state is in some doubt; see the notes after the results.", "structure": {"cell": {"a": 13.755, "b": 3.887, "c": 8.716, "beta": 127.55}, "sites": [["Ti", "2a", 0, 0, 0], ["Te", "2a", 0.0513, 0, 0.729], ["Te", "2a", 0.3631, 0, 0.6899], ["Te", "2a", 0.5093, 0, 0.2519], ["Te", "2a", 0.6895, 0, 0.1889], ["Te", "2a", 0.7535, 0, 0.9081]], "relaxed_in": "r²SCAN+rVV10", "starting_structure": "a calculated one from the Alexandria database"}, "values": {"refractive_index_at_long_wavelengths": 5.68, "electronic_permittivity": 32.3, "refractive_index_at_589_nm": 3.48, "refractive_index_at_589_nm_by_polarisation": {"at 3° from a": 3.72, "along b": 3.49, "nearly perpendicular to the ab plane": 3.79}, "birefringence_at_long_wavelengths": 3.357, "birefringence_at_589_nm": 0.302, "abbe_number": null, "onset_of_direct_absorption_at_1_per_μm_eV": 0.45, "onset_above_band_gap_eV": 0.21, "onset_of_direct_absorption_at_10_per_μm_eV": 0.74, "direct_absorption_at_589_nm_per_μm": 62, "efficiency_of_an_ideal_solar_cell_0.5_μm_thick_by_direct_absorption_percent": 2.7}, "ground_state": {"method": "r²SCAN+rVV10", "program": "dft", "energy_above_hull_meV_per_atom": 42, "magnetic_order": "none"}, "notes_on_the_results": {"notes": ["Every transition is moved up by 0.24 eV, which without the coupling would make the least direct gap 0.73 eV, as in HSE06. The coupling narrows r²SCAN's least direct gap by 0.27 eV, to 0.22 eV, which the shift makes 0.45 eV. It narrows r²SCAN's band gap by 0.17 eV, and the same change turns the 0.42 eV in HSE06 into 0.24 eV.", "Some polarisation reaches 1 per μm at 0.45 eV, and at 0.86 eV all of them do, a spread of 0.40 eV. The first polarisation lies along b and the last perpendicular to the ab plane, 90° apart.", "Up to 7 eV, the mean ε₂, smoothed, has a peak of 29 at 1.1 eV.", "Light of 589 nm lies above the direct gap, so the index there is the real part of a complex one, which we haven't tested and which can change fast with the wavelength. The mean index doesn't rise from 656 nm to 486, where it is 3.86 and 3.34, so it has no Abbe number.", "Sunlight (AM1.5G) offers 69.0 mA/cm² above the band gap of 0.24 eV, of which a film 500 nm thick on a mirror, with no reflection at its front, absorbs 66.7 by direct transitions. With only the radiative loss of a perfect absorber with that gap, a film's efficiency would be 2.7%. That is as uncertain as the absorption near the edge.", "Without the coupling, by the same functional and shift, absorption would reach 1 per μm at 0.73 eV, which is 0.31 eV above its band gap of 0.42 eV; the spread between polarisations would be 0.22 eV; at 589 nm the absorption would be 61 per μm and the index 3.47; a film's efficiency would be 9.1%.", "Local fields would lower the index and the absorption most for light polarised perpendicular to its layers. In our tests on four layered semiconductors, that index less the one within the layers was 0.2 to 0.6 too high, so a large birefringence may be half the real one, and a small one many times too small or of the wrong sign. The shift exceeds the unshifted direct gap with the coupling, so the strength of the absorption near the edge is uncertain. The coupling could be strong enough here to have inverted the bands, which this crystal's symmetry wouldn't show. If it has, this isn't an ordinary insulator's spectrum.", "The onsets share the error of HSE06's gap. In our tests on 27 semiconductors to which it gave under 1 eV, HSE06 missed the measured gap by 0.2 eV on average.", "The remaining notes are on the crystal's structure and ground state.", "Another structure of this formula, one built by analogy with a form of HfTe₅, in space group Cmcm, lies 37 meV per atom below the crystal.", "In r²SCAN+rVV10, a gap as narrow as this crystal's is often half the real one, or less."]}, "run_times": {"this_property": ["r²SCAN single point, 2 runs (6 atoms): 10 s (60 k-points) and 21 s (225 k-points) on 4 vCPUs (AMD EPYC).", "r²SCAN single point with band energies (6 atoms, 135 k-points, bands at 184 k-points): 12 s on 16 vCPUs (AMD EPYC).", "r²SCAN single point with band energies, 3 runs (6 atoms, 135 k-points): from 15 s (bands at 6 k-points) to 21 s (bands at 56 k-points) on 4 vCPUs (AMD EPYC), summing to 55 s.", "HSE06 single point with band energies, 4 runs (6 atoms, 81 k-points): from 40 s (bands at 9 k-points) to 46 s (bands at 10 k-points) on 16 vCPUs (AMD EPYC), summing to 2.8 min.", "HSE06 single point (6 atoms, 81 k-points): 74 s on 16 vCPUs (AMD EPYC).", "r²SCAN+SOC single point with band energies (6 atoms, 81 k-points, with a search for the band edges over many further k-points): 13 s on 16 vCPUs (AMD EPYC).", "r²SCAN+SOC ground state and band symmetries (6 atoms, 8×8×8 k-mesh): 2.5 min on 16 vCPUs (AMD EPYC).", "r²SCAN+SOC single point with independent-particle optics (6 atoms, 375 k-points, 3,000-point k-mesh for the optics, 76 empty bands): 16 min on 32 vCPUs (AMD EPYC).", "r²SCAN single point with independent-particle optics (6 atoms, 375 k-points, 3,000-point k-mesh for the optics, 38 empty bands): 3.4 min on 16 vCPUs (AMD EPYC).", "r²SCAN single point with independent-particle optics (6 atoms, 200 k-points, 38 empty bands): 9.6 min on 4 vCPUs (AMD EPYC).", "Together these used 12 vCPU-hours."]}}